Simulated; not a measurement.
{"formula": "Ni2PtSi4", "space_group": "R-3m", "property": "plasma frequency and Fermi velocity", "method": {"name": "r²SCAN", "program": "The DFT code and BoltzTraP2 26.3.1", "known_error": "In our tests on 28 metals, its plasma frequencies missed the measured ones by 13% in the median and were mostly too high, most of all in the magnets Fe and FeSn, at 1.7 and 2.6 times the measured."}, "notes": ["BoltzTraP2 interpolated the bands from 256 irreducible k-points. The sums over the Fermi surface are at 300 K, without spin–orbit coupling. The plasma frequency is Drude's, unscreened. All electrons are taken to have one mean free path λ, which isn't calculated. Correlations that make electrons heavier are left out."], "structure": {"cell": {"a": 3.668, "c": 24.449}, "sites": [["Ni", "6c", 0, 0, 0.1029], ["Pt", "3a", 0, 0, 0], ["Si", "6c", 0, 0, 0.1964], ["Si", "6c", 0, 0, 0.3911]], "relaxed_in": "r²SCAN", "starting_structure": "a calculated one from the Alexandria database"}, "values": {"plasma_frequency_eV": 6.39, "rms_fermi_velocity_1e5_m_per_s": 9.2, "resistivity_times_mean_free_path_1e-16_ohm_m2": 11.3, "lowest_plasma_frequency_eV": 4.19, "highest_plasma_frequency_eV": 7.24, "resistivity_times_mean_free_path_along_best_axis_1e-16_ohm_m2": 8.84, "resistivity_times_mean_free_path_along_worst_axis_1e-16_ohm_m2": 24.9}, "ground_state": {"method": "r²SCAN", "program": "dft", "energy_above_hull_meV_per_atom": 2, "magnetic_order": "none"}, "notes_on_the_results": {"notes": ["The plasma frequency is 7.24 eV in the ab plane and 4.19 along c, with a root mean square of 6.39. On their own k-mesh, these sums have 0.25 states per eV and atom at the Fermi level.", "The resistivity times λ is 8.84 × 10⁻¹⁶ Ω m² in the ab plane and 24.9 along c, with a harmonic mean of 11.3."]}, "run_times": {"this_property": ["r²SCAN single point with band energies, 2 runs (7 atoms, 578 k-points): 12 s (bands at 88 k-points) and 19 s (bands at 256 k-points) on 4 vCPUs (AMD EPYC).", "r²SCAN single point with band energies (7 atoms, 578 k-points, bands at 320 k-points): 8 s on 16 vCPUs (AMD EPYC).", "BoltzTraP2, band interpolation and Boltzmann transport, 2 runs (7 atoms, 6 bands): 13 s (256 irreducible k-points) and 16 s (88 irreducible k-points) on 4 vCPUs (AMD EPYC).", "Together these used 6.1 vCPU-minutes."]}}